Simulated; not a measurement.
{"formula": "YSbBr6", "space_group": "C2", "property": "band gap", "method": {"name": "HSE06, without phonons or spin–orbit coupling, but for the values that name the coupling", "program": "dft", "known_error": "In our tests on 31 oxides and halides of Zn, Cd, Ga, In, Ge, Sn or Sb, HSE06's gap was nearly always narrower than the measured one, by 0.55 eV on average."}, "notes": ["HSE06's band edges were sought on its k-mesh, at points where the ground state's bands lie at or near their edges, and where its own levels pointed to a narrower gap. So a place that symmetry doesn't fix is usually taken from those bands, and is only rough.", "The change that spin–orbit coupling makes to the gap is from HSE06 made self-consistent with it.", "Coordinates of k are in the reciprocal axes of the conventional cell."], "values": {"band_gap_eV": 3.76, "gap_type": "indirect", "valence_top_at": "near k = (0.24, 0, 0.27)", "conduction_bottom_at": "zone-boundary point k = (0.5, 0.5, −0.5)", "least_direct_gap_eV": 3.84, "least_direct_gap_at": "near k = (0.24, 0, 0.27)", "band_gap_with_spin_orbit_eV": 3.49, "least_direct_gap_with_spin_orbit_eV": 3.56}, "structure": {"cell": {"a": 7.051, "b": 12.199, "c": 6.752, "beta": 110.18}, "sites": [["Y", "2a", 0, 0, 0], ["Sb", "2a", 0, 0.3328, 0], ["Br", "4c", 0.236, 0.1654, 0.2552], ["Br", "4c", 0.2452, 0.995, 0.7507], ["Br", "4c", 0.2468, 0.3388, 0.7505]], "relaxed_in": "r²SCAN+rVV10", "starting_structure": "a calculated one from the Open Quantum Materials Database"}, "ground_state": {"method": "r²SCAN+rVV10", "program": "dft", "energy_above_hull_meV_per_atom": 9, "band_gap_eV": 3.28, "band_gap_with_spin_orbit_eV": 3.03, "magnetic_order": "none"}, "run_times": {"this_property": ["HSE06 single point with band energies, 2 runs (8 atoms): 10 s (20 k-points, bands at 3 k-points) and 19 s (3×3×3 k-mesh, bands at 8 k-points) on 16 vCPUs.", "HSE06+SOC single point with band energies (8 atoms, 20 k-points, bands at 3 k-points): 83 s on 16 vCPUs (AMD EPYC).", "Together these used 30 vCPU-minutes."]}}